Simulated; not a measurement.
{"formula": "KClO4", "space_group": "Pnma", "property": "relaxed structure and ground state", "method": {"name": "r²SCANh", "program": "dft", "in_general": "The crystal is relaxed with density functional theory in a plane-wave PAW code, using r²SCANh, a hybrid of r²SCAN with a tenth of exact exchange, with spin. DFT starts from a learned potential's guess (PET-MAD or PET-OMat) where that lies near the starting structure, and from the starting structure too where the guess goes far. A few collinear magnetic orders are tried wherever a moment survives, and the relaxation keeps the starting symmetry unless such an order lowers it. All this is at 0 K, for perfectly ordered crystals, without zero-point energy, spin–orbit coupling, a Hubbard U or long-range dispersion forces. Here r²SCAN relaxes each crystal first and searches its magnetic orders. r²SCANh then relaxes it again on a coarser k-mesh, and its energy is corrected to the usual mesh by the change that r²SCAN shows between the two. That leaves an error of about 2 meV per atom in an insulator, and up to 20 in a metal. Where both functionals give a crystal no moments and a gap of over 0.15 eV, and r²SCAN shows that the coarser mesh displaces its structure, that is corrected in the same way."}, "values": {"volume_Å3_per_atom": 14.87, "density_g_per_cm3": 2.58, "formation_energy_eV_per_atom": -0.723, "band_gap_eV": 7.87, "least_direct_gap_eV": 7.9, "magnetic_order": "none"}, "structure": {"cell": {"a": 8.761, "b": 5.638, "c": 7.227}, "sites": [["K", "4c", 0.1807, 0.25, 0.1593], ["Cl", "4c", 0.07, 0.25, 0.6871], ["O", "4c", 0.1946, 0.25, 0.5573], ["O", "4c", 0.4266, 0.25, 0.9083], ["O", "8d", 0.0807, 0.0418, 0.8033]], "relaxed_in": "r²SCANh", "starting_structure": "a measured one from the Crystallography Open Database", "before_relaxation": {"space_group": "Pnma", "cell": {"a": 8.768, "b": 5.624, "c": 7.204}, "sites": [["K", "4c", 0.1804, 0.25, 0.1614], ["Cl", "4c", 0.0695, 0.25, 0.6884], ["O", "4c", 0.194, 0.25, 0.5571], ["O", "4c", 0.4254, 0.25, 0.9061], ["O", "8d", 0.0809, 0.0406, 0.8056]]}}, "measured": ["Measured at 120 K: a = 8.768 Å, b = 5.624 Å and c = 7.204 Å (Marabello et al., Acta Crystallographica A, 2004; COD 9011079). The relaxed volume is 0.5% larger. In the measured cell, the relaxed fractional coordinates put every atom within 0.02 Å of its measured place."], "notes_on_the_results": {"notes": ["Relaxed KClO₄: space group Pnma, 24 atoms in the primitive cell, 14.87 Å³ per atom, 2.58 g/cm³", "Neighbours: K has 10 O at 2.82 to 3.11 Å [2 more O at 3.47 Å]. Cl has 4 O (1 at 1.43, 1 at 1.44 and 2 at 1.45 Å). O1 has 1 Cl at 1.44 Å and 3 K (1 at 2.88 and 2 at 3.11 Å). O2 has 1 Cl at 1.43 Å and 1 K at 2.82 Å. O3 has 1 Cl at 1.45 Å and 3 K (1 at 2.83, 1 at 2.86 and 1 at 2.96 Å).", "Formation energy: −0.723 eV per atom, from bcc K (space group Im-3m), Cl₂ molecules and O₂ molecules.", "Magnetism: no moments.", "r²SCAN had relaxed the crystal to 14.94 Å³ per atom.", "Band gap (r²SCANh): 7.87 eV, indirect, from a point near k = (0, 0, 0.33) to Γ. At their nearest, the two edges' k-points lie 0.29 Å⁻¹ apart. The least direct gap is 7.90 eV, at Γ. On this structure r²SCAN's gap is 6.89 eV, and its least direct gap is 6.93 eV. Here k is in the reciprocal axes of the conventional cell."]}, "run_times": {"this_calculation": ["r²SCAN single point, 2 runs (24 atoms): 7 s (24 k-points, spin-polarised) and 16 s (120 k-points) on 16 vCPUs (Intel Xeon).", "r²SCAN single point, 2 runs (24 atoms): 6 s (12 k-points) and 24 s (120 k-points) on 4 vCPUs.", "r²SCAN relaxation (24 atoms, 24 k-points, 5 steps): 31 s on 4 vCPUs (Intel Xeon Platinum 8488C).", "r²SCANh relaxation (24 atoms, 12 k-points, 6 steps): 41 s on 16 vCPUs (Intel Xeon).", "r²SCAN single point with band energies (24 atoms, 24 k-points, bands at 53 k-points): 6 s on 16 vCPUs (AMD EPYC).", "r²SCAN single point with band energies (24 atoms, 24 k-points, bands at 14 k-points): 13 s on 4 vCPUs (AMD EPYC).", "r²SCANh single point with band energies (24 atoms, 16 k-points, bands at 2 k-points): 29 s on 16 vCPUs (Intel Xeon).", "Together these used 31 vCPU-minutes."]}}